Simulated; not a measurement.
{"formula": "Bi8Te9", "space_group": "R-3m", "property": "electric field gradients and quadrupole couplings", "method": {"name": "r²SCAN+rVV10", "program": "dft", "known_error": "These runs use's own PAW data, which differ from the ground state's."}, "notes": ["Spin–orbit coupling is left out, which can move the gradients at and beside Bi and Te. In our tests it moved some heavy elements' by next to nothing, and Bi's in Bi₂Se₃ by over half."], "caution": "Some of these results are doubtful; see the notes after them.", "structure": {"cell": {"a": 4.415, "c": 105.605}, "sites": [["Bi", "6c", 0, 0, 0.1176], ["Bi", "6c", 0, 0, 0.1745], ["Bi", "6c", 0, 0, 0.3526], ["Bi", "6c", 0, 0, 0.4126], ["Te", "3a", 0, 0, 0], ["Te", "6c", 0, 0, 0.0632], ["Te", "6c", 0, 0, 0.2348], ["Te", "6c", 0, 0, 0.298], ["Te", "6c", 0, 0, 0.4672]], "relaxed_in": "r²SCAN+rVV10", "starting_structure": "a calculated one from the Materials Project"}, "values": {"sites": {"Bi1": {"Vzz_1e21_V_per_m2": 3.64, "asymmetry": 0.0, "Vzz_axis": "along c", "isotope": "209Bi", "quadrupole_coupling_size_MHz": 37.1, "highest_NQR_line_MHz": 6.19}, "Bi2": {"Vzz_1e21_V_per_m2": 1.51, "asymmetry": 0.0, "Vzz_axis": "along c", "isotope": "209Bi", "quadrupole_coupling_size_MHz": 15.4, "highest_NQR_line_MHz": 2.57}, "Bi3": {"Vzz_1e21_V_per_m2": 2.39, "asymmetry": 0.0, "Vzz_axis": "along c", "isotope": "209Bi", "quadrupole_coupling_size_MHz": 24.4, "highest_NQR_line_MHz": 4.07}, "Bi4": {"Vzz_1e21_V_per_m2": 1.92, "asymmetry": 0.0, "Vzz_axis": "along c", "isotope": "209Bi", "quadrupole_coupling_size_MHz": 19.6, "highest_NQR_line_MHz": 3.27}, "Te1": {"Vzz_1e21_V_per_m2": 9.34, "asymmetry": 0.0}, "Te2": {"Vzz_1e21_V_per_m2": -5.28, "asymmetry": 0.0}, "Te3": {"Vzz_1e21_V_per_m2": 9.17, "asymmetry": 0.0}, "Te4": {"Vzz_1e21_V_per_m2": -5.03, "asymmetry": 0.0}, "Te5": {"Vzz_1e21_V_per_m2": -1.45, "asymmetry": 0.0}}}, "ground_state": {"method": "r²SCAN+rVV10", "program": "dft", "energy_above_hull_meV_per_atom": null, "magnetic_order": "none"}, "notes_on_the_results": {"notes": ["The gradients are for atoms at rest. Vzz is the tensor's principal value of largest size. A coupling is the size of eQVzz/h, for the isotope's tabulated quadrupole moment Q (Stone, IAEA, INDC(NDS)-0833, 2021, and for Bi arXiv:2503.19488). A site's number counts its element's sites in the structure's order.", "At Bi2, a coarser mesh of k-points changes the gradient by 11%.", "At Bi3, a coarser mesh of k-points changes the gradient by 9%.", "At Bi4, a coarser mesh of k-points changes the gradient by 5%.", "By Löwdin's projections in the DFT code, Bi1's p orbital along the axis of Vzz holds 0.87 electrons, and the two across it 0.88 each on average; Bi3's p orbital along the axis of Vzz holds 0.86 electrons, and the two across it 0.87 each on average; Bi4's p orbital along the axis of Vzz holds 0.87 electrons, and the two across it 0.88 each on average. These counts move charge from anions to cations, so they compare only between sites with like neighbours, and to about 0.03 electron. In our tests an imbalance of under 0.2 electron followed the gradient poorly.", "At Te1, Te2, Te3, Te4 and Te5, a coarser mesh of k-points may change the gradient by up to a quarter, or by 0.04 × 10²¹ V/m² where it is small.", "The remaining notes are on the crystal's structure and ground state.", "The ground state's bands, in r²SCAN+rVV10, touch or overlap only slightly, and that functional can close a real gap.", "Spin–orbit coupling takes the ground state's density of states at the Fermi level from 0.01 to 0.07 per eV per atom."]}, "run_times": {"this_property": ["r²SCAN+rVV10 single point with electric field gradients (17 atoms, 484 k-points): 96 s on 4 vCPUs (Intel Xeon).", "r²SCAN+rVV10 single point with electric field gradients on a coarser k-mesh as a check (17 atoms, 169 k-points): 75 s on 4 vCPUs (Intel Xeon).", "r²SCAN+rVV10 single point (17 atoms, 100 k-points): 17 s on 16 vCPUs (AMD EPYC).", "Together these used 16 vCPU-minutes."]}}